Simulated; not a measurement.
{"formula": "UPtGe", "space_group": "Imm2", "property": "plasma frequency and Fermi velocity", "method": {"name": "r²SCAN", "program": "The DFT code and BoltzTraP2 26.3.1", "known_error": "In our tests on 28 metals, its plasma frequencies missed the measured ones by 13% in the median and were mostly too high, most of all in the magnets Fe and FeSn, at 1.7 and 2.6 times the measured."}, "notes": ["BoltzTraP2 interpolated the bands from 1876 irreducible k-points. The sums over the Fermi surface are at 300 K, without spin–orbit coupling. The plasma frequency is Drude's, unscreened. All electrons are taken to have one mean free path λ, which isn't calculated. Correlations that make electrons heavier are left out.", "In reality an actinide's 5f bands are much changed by spin–orbit coupling and by correlation, which are left out, so these figures are only a rough guide wherever those bands reach the Fermi level.", "These are the figures of the magnetic order that is given, and can change much with that order.", "The remaining notes are on the crystal's structure and ground state.", "A partly filled 5f shell has several states in r²SCAN, and a calculation can end in one that is up to 0.1 eV per atom above the lowest, with another gap and another ranking of the magnetic orders. In our tests, r²SCAN's volumes for metals with moments on uranium ran from 4% too small to 7% too large.", "DFT can miss strong correlation in the 5f bands of uranium, so the real states at the Fermi level may be quite different.", "r²SCAN can give a metal moments that are too large, or that the real one lacks, and can choose the wrong order."], "caution": "The crystal's structure or ground state is in some doubt; see the notes after the results.", "structure": {"cell": {"a": 4.375, "b": 7.252, "c": 7.582}, "sites": [["U", "2a", 0, 0, 0], ["U", "2b", 0, 0.5, 0.0559], ["Pt", "4d", 0, 0.2144, 0.3599], ["Ge", "4d", 0, 0.2848, 0.6892]], "relaxed_in": "r²SCAN", "starting_structure": "a measured one from the Crystallography Open Database"}, "values": {"plasma_frequency_eV": 0.74, "rms_fermi_velocity_1e5_m_per_s": 1.1, "resistivity_times_mean_free_path_1e-16_ohm_m2": 108, "lowest_plasma_frequency_eV": 0.59, "highest_plasma_frequency_eV": 0.9, "resistivity_times_mean_free_path_along_best_axis_1e-16_ohm_m2": 79.6, "resistivity_times_mean_free_path_along_worst_axis_1e-16_ohm_m2": 146}, "ground_state": {"method": "r²SCAN", "program": "dft", "energy_above_hull_meV_per_atom": 0, "magnetic_order": "antiferromagnetic"}, "notes_on_the_results": {"notes": ["The plasma frequency is 0.90 eV along b, 0.68 along c and 0.59 along a, with a root mean square of 0.74. On their own k-mesh, these sums have 0.35 states per eV and atom at the Fermi level.", "The resistivity times λ is 79.6 × 10⁻¹⁶ Ω m² along b, 119 along c and 146 along a, with a harmonic mean of 108.", "The remaining notes are on the crystal's structure and ground state.", "The ground state's moments on uranium are the spins alone, without the orbital moments that spin–orbit coupling brings. The real moments on uranium, and their order, may be quite different, and in many such metals they vanish."]}, "run_times": {"this_property": ["r²SCAN single point with band energies, 11 runs (12 atoms, 384 k-points, spin-polarised): from 4.3 min (bands at 84 k-points) to 8.0 min (bands at 469 k-points) on 16 vCPUs (AMD EPYC), summing to 66 min.", "BoltzTraP2, band interpolation and Boltzmann transport, 4 runs (12 atoms, 18 bands): from 6 s (84 irreducible k-points) to 23 s (1,876 irreducible k-points) on 4 vCPUs (AMD EPYC), summing to 45 s.", "Together these used 18 vCPU-hours."]}}